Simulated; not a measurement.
{"material": "amorphous Si₁₅Ge₁₂Te₃₈Se₃₅", "nominal_atomic_percent": {"Ge": 12.0, "Se": 35.0, "Si": 15.0, "Te": 38.0}, "how_its_cells_were_made": "A learned potential (a NEP) cooled 6 melts of about 100 atoms (starting temperature 1200 K) at 0.7 K/ps, under 0.3 GPa, and another, PET-MAD, annealed them. VASP, in r²SCAN+rVV10 without spin, then relaxed each glass's atoms and volume at 0 K. The melts were cooled under a load, which was chosen to bring six trial glasses near their measured densities. So fast a quench leaves more disorder than a real glass has, and the composition may really crystallise or unmix.", "cell": "Number 2 of 6. One cell's values scatter about the glass's.", "atoms_in_the_cell": {"Ge": 12, "Se": 35, "Si": 15, "Te": 38}, "structure": {"method": "A learned potential's quench, last relaxed in r²SCAN+rVV10 by our DFT code.", "cubic_cell_side_angstrom": 14.988, "positions_angstrom": {"Ge": [[0.04, 2.13, 10.63], [10.97, 8.09, 1.93], [1.65, 8.66, 4.83], [14.83, 0.19, 13.99], [12.86, 7.01, 13.82], [11.39, 6.92, 11.13], [5.31, 14.64, 3.47], [7.91, 8.55, 2.83], [14.33, 2.93, 4.03], [2.65, 12.37, 4.36], [14.04, 12.4, 10.96], [14.56, 8.11, 1.77]], "Se": [[9.49, 2.03, 9.45], [7.21, 12.55, 1.19], [6.88, 3.12, 11.45], [10.31, 14.98, 0.73], [10.19, 3.09, 13.08], [12.77, 9.66, 2.02], [11.95, 3.19, 3.29], [9.94, 0.75, 5.4], [10.24, 11.79, 14.25], [6.76, 2.7, 5.55], [6.88, 13.65, 4.97], [0.33, 4.26, 2.02], [9.06, 8.96, 0.79], [8.33, 4.4, 2.9], [11.55, 10.74, 6.63], [2.27, 6.53, 3.96], [10.5, 11.17, 10.33], [7.58, 14.32, 11.49], [13.2, 13.66, 5.53], [11.39, 14.05, 8.5], [6.03, 0.66, 8.62], [13.05, 5.47, 12.03], [10.01, 12.2, 3.23], [6.84, 10.26, 4.17], [7.37, 12.24, 8.25], [10.05, 4.45, 6.38], [13.42, 6.37, 4.67], [8.75, 8.95, 8.22], [11.32, 8.55, 12.89], [14.65, 11.97, 8.57], [12.69, 2.41, 10.29], [12.84, 2.2, 6.76], [4.11, 12.86, 2.47], [11.26, 14.58, 11.98], [13.25, 2.02, 14.15]], "Si": [[7.48, 1.28, 10.26], [9.12, 3.57, 11.12], [6.6, 2.96, 3.29], [8.11, 4.54, 5.2], [6.32, 13.64, 9.7], [11.9, 1.75, 12.34], [8.35, 10.69, 9.64], [11.81, 0.16, 6.55], [7.73, 12.17, 3.42], [11.37, 13.77, 14.1], [10.88, 9.74, 8.57], [0.13, 6.17, 3.18], [9.46, 12.89, 1.12], [12.75, 12.52, 7.46], [11.13, 2.71, 5.33]], "Te": [[4.04, 12.69, 10.3], [2.48, 5.94, 14.74], [2.85, 14.04, 6.33], [9.88, 7.6, 4.23], [9.09, 5.96, 10.42], [4.66, 5.94, 7.43], [2.06, 5.99, 9.22], [0.42, 12.4, 2.97], [3.19, 10.35, 6.03], [5.01, 9.22, 0.43], [3.51, 3.0, 11.7], [14.74, 7.95, 6.52], [1.28, 2.46, 8.38], [1.55, 9.78, 2.44], [3.47, 1.13, 4.61], [4.91, 9.36, 10.07], [0.73, 14.73, 11.52], [12.0, 5.89, 1.0], [5.71, 7.26, 2.26], [6.82, 0.96, 1.8], [6.95, 6.65, 5.84], [4.46, 13.21, 12.99], [13.67, 12.95, 14.65], [1.73, 8.69, 8.7], [0.23, 8.11, 14.22], [4.79, 4.11, 0.17], [0.23, 4.93, 7.39], [1.19, 10.81, 11.59], [12.57, 7.99, 9.1], [4.14, 7.65, 13.33], [1.55, 0.88, 0.87], [7.06, 10.09, 11.68], [5.49, 6.59, 9.96], [1.0, 3.69, 12.49], [4.29, 1.5, 13.88], [2.02, 12.1, 13.89], [14.54, 0.4, 2.72], [4.25, 3.81, 2.86]]}}, "density": {"method": "The volume that VASP's r²SCAN+rVV10 gave after the learned potential's quench.", "known_error": "It was about 4% under the measured density in 32 chalcogenide glasses and films.", "g_per_cm3": 4.39}, "thermal_conductivity": {"method": "Calculated by the harmonic theory of Allen and Feldman, in r²SCAN+rVV10 without spin, by our plane-wave PAW DFT code. That relaxed the cell's atoms again at its volume, to 0.003 eV/Å, and found its force constants by perturbation theory, at 300 eV and Γ. They were interpolated to 4×4×4 wavevectors, with the long-ranged forces of the Born charges. A mode's diffusivity sums its couplings to the others by the heat flux, and we gave that sum's delta function a Gaussian's standard deviation of 0.37 meV, which is four spacings of the lower half of the modes. The modes have Bose–Einstein statistics, and the structure is frozen at every temperature. Anharmonicity, the long free paths of sound waves, any electrons' heat and a film's interfaces are left out.", "known_error": "It usually reads low, and it failed its check on changes. For about 35 chalcogenide glasses and films at room temperature, it gave a median of about 0.75 of the measured value, and 0.6 to 1.15 for eight in ten. Most bulk selenides read about 0.7, as did Ge₂Sb₂Te₅, the best-measured film, while one laboratory's films and two Te-rich glasses mostly read high. It followed the changes among bulk Ge–Ga–Se glasses, but among like tellurides it did worse than assuming none. Other temperatures are unchecked, and many such glasses soften or crystallise below 600 K.", "cautions": ["Some of these results are doubtful; see the notes after them."], "at_300_k_w_per_m_k": 0.125, "along_x_y_and_z_at_300_k_w_per_m_k": [0.129, 0.146, 0.0998], "by_temperature_w_per_m_k": {"100 K": 0.114, "150 K": 0.12, "200 K": 0.123, "250 K": 0.124, "300 K": 0.125, "400 K": 0.126, "500 K": 0.127, "600 K": 0.127}, "notes_on_the_results": {"cautions": ["In this cell, some interpolated modes away from Γ are imaginary, and are left out."]}}, "dielectric_response": {"method": "Perturbation theory in r²SCAN+rVV10 by our DFT code, on one shifted k-point, with the ions' part from the harmonic modes at Γ. One soft mode can dominate that part in a cell.", "known_error": "These weren't checked against measurements, and defect levels in a quenched cell's gap can inflate them. In 99 chalcogenide cells the electronic constant was a median 6% above that of a method in VASP, and the static one 9%.", "electronic_dielectric_constant": 8.55, "static_dielectric_constant": 15.0, "mean_born_charges_e": {"Ge": 2.12, "Se": -1.42, "Si": 2.36, "Te": -0.29}}, "run_times": ["r²SCAN+rVV10 relaxation, perturbation theory with a field and Allen–Feldman sums in our DFT code (100 atoms): 1,181 s on 16 vCPUs (AMD EPYC)."]}